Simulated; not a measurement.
{"formula": "CsPbPuS3", "space_group": "P2_1/m", "property": "refractive index and optical absorption", "method": {"name": "r²SCAN+rVV10 by independent particles, moved to HSE06's gap, without excitons, local fields, phonons or spin–orbit coupling", "program": "dft", "known_error": "We have no test on magnets, and in our tests on 54 other crystals with direct gaps over 1.2 eV, it missed the refractive index measured below the gap by 3% on average."}, "notes": ["Spin–orbit coupling, which is left out, splits a partly filled f shell, and may change the gap and this spectrum markedly.", "The onsets share the error of HSE06's gap. We have no test on such magnets, and in our tests on four magnetic dioxides of actinides HSE06 missed the measured gap by 0.3 eV on average.", "Coordinates of k are in the reciprocal axes of the conventional cell.", "The remaining notes are on the crystal's structure and ground state.", "A partly filled 5f shell has several states in r²SCAN, and a calculation can end in one that is up to 0.1 eV per atom above the lowest, with another gap and another ranking of the magnetic orders.", "r²SCAN puts the filled 5f levels of plutonium too high and the empty ones too low, so the real gap may be much wider than r²SCAN's.", "The ground state's two gaps alone don't show whether spin–orbit coupling has inverted the bands.", "With spin–orbit coupling a gap in r²SCAN+rVV10 is usually too narrow, unless the bands are inverted, so it needn't be nearer the real one than the gap without.", "r²SCAN+rVV10 can choose the wrong magnetic order, or give one to a crystal that really has none."], "caution": "Some of these results are doubtful; see the notes after them.", "values": {"refractive_index_at_long_wavelengths": 2.3, "electronic_permittivity": 5.3, "refractive_index_at_589_nm": 2.48, "refractive_index_at_589_nm_by_polarisation": {"at 12° from a": 2.33, "at 12° from c": 2.53, "along b": 2.58}, "birefringence_at_long_wavelengths": 0.139, "birefringence_at_589_nm": 0.25, "abbe_number": null, "onset_of_direct_absorption_at_1_per_μm_eV": 2.26, "onset_above_band_gap_eV": 0.3, "onset_of_direct_absorption_at_10_per_μm_eV": 3.39, "direct_absorption_at_589_nm_per_μm": 0.058, "efficiency_of_an_ideal_solar_cell_0.5_μm_thick_by_direct_absorption_percent": 15.4}, "structure": {"cell": {"a": 8.194, "b": 4.119, "c": 12.009, "beta": 114.69}, "sites": [["Cs", "2e", 0.0952, 0.25, 0.1695], ["Pb", "2e", 0.2476, 0.25, 0.5262], ["Pu", "2e", 0.5979, 0.25, 0.1632], ["S", "2e", 0.1507, 0.25, 0.7177], ["S", "2e", 0.6513, 0.25, 0.9464], ["S", "2e", 0.5258, 0.25, 0.3708]], "relaxed_in": "r²SCAN+rVV10", "starting_structure": "a calculated one from the Alexandria database"}, "ground_state": {"method": "r²SCAN+rVV10", "program": "dft", "energy_above_hull_meV_per_atom": 54, "magnetic_order": "ferromagnetic", "kind_of_order_is_decided_in_this_method": false}, "notes_on_the_results": {"notes": ["Every transition is moved up by 1.33 eV, which makes the least direct gap 2.03 eV, as in HSE06. The band gap in HSE06 is 1.96 eV, and without phonons nothing is absorbed between the two.", "The transition across r²SCAN+rVV10's least direct gap, at the zone-boundary point k = (0.5, 0, −0.5), is forbidden or nearly so: its Kane energy 2|p|²/m is under 0.01 eV. The first transition at that point whose mean Kane energy is 1 eV or more lies 1.63 eV higher.", "Some polarisation reaches 1 per μm at 2.16 eV, and at 2.35 eV all of them do, a spread of 0.19 eV. The first polarisation lies along b and the last at 12° from a, 90° apart.", "Up to 9 eV, the mean ε₂, smoothed by 0.1 eV, has peaks of 0.76 at 2.5 eV, 2.0 at 3.7 eV and 9.3 at 6.2 eV.", "Light of 589 nm lies above the direct gap, so the index there is the real part of a complex one, which we haven't tested and which can change fast with the wavelength. The mean index rises by 0.0385 from 656 to 486 nm, for an Abbe number of 38.6, which doesn't count, since the crystal absorbs at or near those wavelengths.", "Sunlight (AM1.5G) offers 15.5 mA/cm² above the band gap of 1.96 eV, of which a film 500 nm thick on a mirror, with no reflection at its front, absorbs 10.1 by direct transitions. With only the radiative loss of a perfect absorber with that gap, a film's efficiency would be 15.4%. That is as uncertain as the absorption near the edge.", "The shift exceeds the gap that it corrects, so the strength of the absorption near the edge is uncertain. Where that absorption is strong, the index is uncertain too, even at long wavelengths. In a magnet one shift for all transitions is crude, and those within an ion's own shell, which colour many such crystals, are missing. With Pb and Pu, spin–orbit coupling could lower the edge by anything from almost nothing to about 1.2 eV, and no value from this spectrum is corrected for that. If p, d or f levels of Pb and Pu form a band edge, spin–orbit coupling mixes them, which can brighten a weak or forbidden transition, though not one that parity forbids, and can shrink the spread between polarisations. r²SCAN+rVV10 misplaces the f levels of Pu, so the transitions from or to them are unreliable.", "The remaining notes are on the crystal's structure and ground state.", "The crystal's relaxation moved far from the starting structure.", "The ground state's moments on plutonium are the spins alone, without the orbital moments that spin–orbit coupling brings. The real moments on plutonium, and their order, may be quite different, or they may vanish.", "The magnetic order is undecided, since the lowest states are too close to rank with confidence."]}, "run_times": {"this_property": ["HSE06 single point with band energies, 2 runs (12 atoms, 18 k-points, bands at 9 k-points, spin-polarised): 11 to 13 min each on 16 vCPUs (Intel Xeon).", "PBEsol+U single point, 2 runs (12 atoms, 8 k-points, spin-polarised): 29 to 45 s each on 4 vCPUs (Intel Xeon).", "PBEsol+U search for the lowest filling of the orbitals (12 atoms, 8 k-points, spin-polarised, light settings): 3.1 min on 4 vCPUs (Intel Xeon).", "r²SCAN+rVV10 single point with independent-particle optics, 2 runs (12 atoms, 192 k-points, spin-polarised): 2.5 min (1 k-point for the optics, 44 empty bands) and 22 min (89 empty bands, k·p interpolation between the k-points) on 16 vCPUs (Intel Xeon).", "Together these used 13 vCPU-hours."]}}